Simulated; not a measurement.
{"formula": "SmCuP2", "space_group": "I4/mmm", "property": "Seebeck coefficient against doping and temperature", "of": {"carriers": "holes"}, "method": {"name": "Boltzmann equation at a constant relaxation time, on HSE06's bands without spin–orbit coupling, as our own script fitted them to its levels and r²SCAN's", "program": "Our DFT code and BoltzTraP2 26.3.1", "known_error": "In our tests on five undoped semimetals at 300 K, it had the wrong sign in two, and missed the measured coefficients by 8 to 79 μV/K, while it gave another, Fe₂VAl, a false gap of about 1 eV. In later tests with our DFT code on ScAs and WSi₂, whose bands overlap by over 1 eV, it had the right signs, and missed their small coefficients by up to 7 μV/K. Our only test on a doped crystal whose bands overlap by over 0.1 eV in r²SCAN was Cu₃SbSe₄, which is really a semiconductor, and there it missed measured coefficients by up to 370 μV/K. Those tests were with spin–orbit coupling."}, "notes": ["Each mass is that of one parabolic band with as many holes and the same conductivity or Seebeck coefficient. Those are of the holes alone, and count the undoped crystal's own among them.", "While one sign of carrier conducts, the coefficient depends on how the relaxation time changes with energy, and not on its length. The second set of values has scattering in proportion to the density of states, which in doped crystals missed measurements by more, nearly always falling short, and sometimes had the wrong sign. Among undoped semimetals it had the measured sign in CoSi, NbP, NbAs, TaAs and ScAs, but on r²SCAN's bands not in Fe₂VAl.", "Doping only moves the Fermi level in the static crystal's bands, which is crude at 10²¹ per cm³. Phonon drag and polarons are left out, and whether the crystal can be so doped or so heated isn't calculated.", "The remaining notes are on the crystal's structure and ground state.", "A real form can lie above another if it is made at high pressure or temperature. DFT can also misrank two forms, as r²SCAN puts rutile above anatase, and hcp Co above bcc.", "Sm is calculated as trivalent, with its 4f electrons held in the core, so their moment and levels are left out. Its PAW file is pslibrary's, regenerated with an added f projector that was set by agreement with VASP."], "caution": "Some of these results are doubtful; see the notes after them.", "values": {"net_doping_per_cm3": [1e+18, 1e+19, 1e+20, 1e+21], "seebeck_coefficient_microvolt_per_K": {"300 K": [0, 0, 0, -8], "600 K": [-3, -3, -4, -15], "900 K": [-7, -7, -8, -19]}, "seebeck_coefficient_with_scattering_by_density_of_states_microvolt_per_K": {"300 K": [-6, -6, -7, -19], "600 K": [-16, -16, -17, -33], "900 K": [-25, -25, -26, -42]}, "seebeck_coefficient_by_axis_microvolt_per_K": {"a": {"300 K": [0, 0, 0, -9], "600 K": [-4, -4, -5, -16], "900 K": [-8, -8, -9, -20]}, "c": {"300 K": [8, 8, 8, 11], "600 K": [18, 18, 19, 24], "900 K": [30, 30, 30, 35]}}, "conductivity_over_relaxation_time_1e18_per_ohm_m_s": {"300 K": [600, 600, 600, 570], "600 K": [590, 590, 590, 560], "900 K": [570, 570, 570, 540]}, "conductivity_over_relaxation_time_by_axis_1e18_per_ohm_m_s": {"a": {"300 K": [880, 880, 880, 840], "600 K": [870, 870, 870, 810], "900 K": [840, 840, 840, 790]}, "c": {"300 K": [33, 33, 33, 37], "600 K": [33, 33, 34, 38], "900 K": [34, 34, 34, 39]}}, "undoped_seebeck_coefficient_microvolt_per_K": {"300 K": 0, "600 K": -3, "900 K": -7}, "undoped_seebeck_coefficient_with_scattering_by_density_of_states_microvolt_per_K": {"300 K": -6, "600 K": -16, "900 K": -25}, "undoped_seebeck_coefficient_by_axis_microvolt_per_K": {"a": {"300 K": 0, "600 K": -4, "900 K": -8}, "c": {"300 K": 8, "600 K": 18, "900 K": 30}}, "undoped_conductivity_over_relaxation_time_1e18_per_ohm_m_s": {"300 K": 600, "600 K": 590, "900 K": 570}, "undoped_conductivity_over_relaxation_time_by_axis_1e18_per_ohm_m_s": {"a": {"300 K": 880, "600 K": 870, "900 K": 840}, "c": {"300 K": 33, "600 K": 33, "900 K": 33}}, "undoped_carriers_of_each_sign_per_cm3": {"300 K": 2.3e+21, "600 K": 2.3e+21, "900 K": 2.4e+21}, "fermi_level_below_the_valence_band_top_eV": {"300 K": [0.77, 0.77, 0.78, 0.88], "600 K": [0.77, 0.77, 0.78, 0.87], "900 K": [0.76, 0.76, 0.77, 0.87]}, "conductivity_mass_in_electron_masses": {"300 K": [0.68, 0.68, 0.69, 0.75], "600 K": [0.69, 0.69, 0.69, 0.74], "900 K": [0.69, 0.69, 0.69, 0.73]}, "seebeck_mass_in_electron_masses": {"300 K": [0.44, 0.44, 0.43, 0.41], "600 K": [0.5, 0.5, 0.5, 0.67], "900 K": [0.63, 0.63, 0.64, 0.85]}, "highest_power_factor_over_relaxation_time_1e10_W_per_m_K2_s": {"300 K": 0.0094}, "doping_at_that_power_factor_per_cm3": {"300 K": 1e+17}, "seebeck_coefficient_at_that_power_factor_microvolt_per_K": {"300 K": 0}, "overlap_of_these_bands_eV": 1.33}, "structure": {"cell": {"a": 3.766, "c": 19.848}, "sites": [["Sm", "4e", 0, 0, 0.116], ["Cu", "4d", 0, 0.5, 0.25], ["P", "4c", 0, 0.5, 0], ["P", "4e", 0, 0, 0.3232]], "relaxed_in": "r²SCAN", "starting_structure": "a calculated one from the Materials Project"}, "ground_state": {"method": "r²SCAN", "program": "our DFT code", "energy_above_hull_meV_per_atom": 37, "magnetic_order_without_4f_moments": "none"}, "notes_on_the_results": {"notes": ["The bands are r²SCAN's, corrected by a fit to HSE06's own levels at 80 k-points. Near the edges the fit misses a point that is left out of it by about 19 meV, on average.", "The bands have an overlap of 1.33 eV, against an overlap of 1.10 eV in r²SCAN. A narrow gap or an overlap can change much with the method, and these results with it. The 4f electrons of Sm are held in the core. That leaves out their moments, which would scatter the carriers, and their levels, which may lie in the gap and trap them.", "Within 0.3 eV of their top, the valence bands have maxima at Γ (one valley) and at the zone-boundary point k = (0, 0, 1) (one valley, 0.06 eV lower). Here k is in the reciprocal axes of the conventional cell. Valleys with a barrier of under 15 meV between them count as one.", "These bands leave out spin–orbit coupling, which our DFT code can't give with the PAW files that we made to hold 4f in the core. It would change the coefficient wherever it splits or moves a band's edge. In VASP's r²SCAN, the bands have an overlap of 1.08 eV with it, and an overlap of 1.03 eV without.", "BoltzTraP2 interpolated the bands from 680 k-points that symmetry leaves distinct, and misses further points in and around the overlap by about 8 meV.", "If the real crystal has a gap, even HSE06 may leave it too narrow or closed, since the structure was relaxed without one, which can move the bonds that set it.", "The undoped crystal's own electrons and holes change the coefficient by 10 μV/K or more up to 10²¹ per cm³ at 300 K, up to 10²¹ at 600 K and up to 10²¹ at 900 K, and the second set's often at heavier doping and lower temperature too. Those values, of which some even have their sign reversed, hang on the overlap, and on giving electrons and holes the same relaxation time.", "The undoped values hang on the overlap, and the coefficient above all on the assumption that electrons and holes have the same relaxation time.", "The values without an axis are for grains of all orientations side by side. It can conduct under 5% as well along c as it does at best, so the coefficient there is of little use, and a few carriers of the other sign can set it.", "The highest power factor is sought among the dopings of 10¹⁷ to 10²¹ per cm³ that give the coefficient the carriers' own sign, and leave the Fermi level within 0.5 eV of the overlap. At 300 K it is still rising at one of those limits. At 600 and 900 K there is no such doping. At 300 K its coefficient is under 100 μV/K in size, so the carriers' own conduction of heat would leave a poor thermoelectric.", "The remaining notes are on the crystal's structure and ground state.", "The crystal lies 37 meV per atom above another structure of this formula, one built by analogy in space group Pnma."]}, "run_times": {"this_property": ["Our DFT code, r²SCAN single point with band energies, 5 runs (8 atoms, 512 k-points): from 14 s (bands at 35 k-points) to 26 s (bands at 12 k-points) on 4 vCPUs, summing to 92 s.", "Our DFT code, r²SCAN single point with band energies, 3 runs (8 atoms, 512 k-points): from 12 s (bands at 258 k-points) to 14 s (bands at 266 k-points) on 16 vCPUs (Intel Xeon), summing to 39 s.", "Gaussian-process model of a hybrid's correction to the bands, 4 runs: 1 to 2 s each on 4 vCPUs (AMD EPYC), summing to 5 s.", "Our DFT code, HSE06 single point with band energies, 3 runs (8 atoms, 64 k-points, light settings): from 15 min (bands at 20 k-points) to 26 min (bands at 28 k-points) on 16 vCPUs (Intel Xeon), summing to 60 min.", "BoltzTraP2, band interpolation and Boltzmann transport (8 atoms, 10 bands, 680 irreducible k-points): 19 s on 4 vCPUs (AMD EPYC).", "BoltzTraP2, band interpolation and search for valleys (8 atoms, 10 bands, 680 irreducible k-points): 14 s on 4 vCPUs (AMD EPYC).", "Together these used 16 vCPU-hours."]}}